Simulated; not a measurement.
{"material": "amorphous B₅₉Mg₂₄Ge₁₇ oxide", "family": "silicate glasses and oxynitrides", "design": {"base": "B", "second": "Ge", "second_percent": 17, "third": "Mg", "third_percent": 24, "fourth": null, "fourth_percent": 0, "nitrogen": 0}, "nominal_atomic_percent": {"B": 23.94, "Ge": 6.9, "Mg": 9.74, "O": 59.43}, "method": "One cell of this glass, which learned potentials quenched from the melt and DFT then relaxed. One cell's values scatter about the glass's. Springs kept the hot anions from pairing. So fast a quench leaves more disorder than a real glass has, and the composition may really crystallise or unmix. VASP then calculated the cells in r²SCAN+rVV10 at one k-point, without spin. A cell counts as relaxed if no force is over 0.15 eV/Å. A learned potential proposes how the ions follow a strain or a field, and directions in which it slides are pinned. That can leave one cell's modulus a fifth too high. The moduli are Voigt's averages, an upper bound. Neighbours are counted within 1.32 times the cation's usual distance to its three nearest anions, and their means are over the cations. The mean bond length averages each kind of bond's median. The formation energy is from the elements' crystals and molecules, whose runs had their own cutoff and k-meshes, with no correction. The electrons' responses are plain r²SCAN's. The spectrum is of independent electrons on a finer mesh, with the empty bands raised by HSE06's shift. Tauc's line is fitted where α is 30,000 to 200,000 per cm, and no gap is given where it ends well below the cells' lowest transitions. The index is at 633 nm, from ε∞ in a finite field, with that spectrum's dispersion.", "check_against_measurements": {"summary": "Against measurements on dense films and bulk glasses of oxides and oxynitrides, this method's mean error, and its root-mean-square error in a change, were: density 1% low and 5% (45 cases); Young's modulus 18% low and 21% (29 cases); index 1% high and 3% (34 cases); dielectric constant κ 3% low and 37% (76 cases); Tauc gap 13% low and 23% (31 cases, and 1 with no value). Over amorphous materials of all sorts, they were 1% high and 2% for 50 bond lengths, and 1% high and 13% for 53 coordination numbers. No formation energy or thermal conductivity was compared.", "properties": {"density": {"bar": "met", "least_change_taken_as_resolved": "12%"}, "Young's modulus": {"bar": "missed, with an error in a change of 21% (23% among films), against a bar of 11% and 64% for predicting no change", "least_change_taken_as_resolved": "26%"}, "refractive index": {"bar": "missed, with an error in a change of 4.1% among films, against a bar of 3.5% and 19% for predicting no change", "least_change_taken_as_resolved": "7%"}, "dielectric constant κ": {"bar": "missed, with an error in a change of 37% (45% among films), against a bar of 15% and 90% for predicting no change", "least_change_taken_as_resolved": "57%"}, "Tauc gap": {"bar": "missed, with an error in a change of 23%, against a bar of 9% and 39% for predicting no change", "least_change_taken_as_resolved": "26%"}, "mean bond length": {"bar": "missed, with an error in a change of 2.7% among films, against a bar of 2% and 22% for predicting no change", "least_change_taken_as_resolved": "4%"}, "mean coordination number": {"bar": "missed, with an error in a change of 13% (15% among films), against a bar of 10% and 69% for predicting no change", "least_change_taken_as_resolved": "17%"}}}, "atoms_in_the_cell": {"B": 24, "Ge": 7, "Mg": 10, "O": 60}, "density_g_per_cm3": 2.561, "youngs_modulus_gpa": 44.557, "mean_coordination": 3.683, "mean_bond_length_angstrom": 1.666, "formation_energy_ev_per_atom": -2.445, "static_dielectric_constant": 4.922, "refractive_index": 1.542, "tauc_gap_ev": 5.272, "bulk_modulus_gpa": 32.473, "shear_modulus_gpa": 17.524, "electronic_dielectric_constant": 2.344, "hse06_gap_between_levels_at_gamma_ev": 5.357, "failures": [], "structure_from_the_learned_potential": {"cubic_cell_side_angstrom": 10.908, "positions_angstrom": {"B": [[6.427, 4.296, 1.488], [8.458, 1.912, 5.181], [7.463, 3.031, 3.382], [4.075, 0.594, 3.194], [5.781, 6.757, 2.002], [3.651, 4.123, 9.46], [5.379, 9.3, 10.272], [5.153, 4.75, 5.79], [1.365, 1.176, 5.376], [4.266, 5.743, 3.766], [4.086, 10.007, 5.088], [7.885, 10.438, 5.104], [1.955, 4.953, 3.313], [9.926, 10.049, 9.761], [10.672, 2.656, 1.22], [1.559, 8.777, 0.815], [3.042, 1.814, 9.765], [8.831, 9.472, 3.186], [5.17, 2.69, 2.832], [0.706, 3.46, 4.876], [3.032, 5.517, 6.706], [7.315, 3.1, 10.256], [8.451, 0.946, 9.959], [9.527, 6.14, 4.599]], "Ge": [[0.15, 4.078, 10.363], [0.295, 9.376, 4.836], [10.339, 7.254, 10.314], [5.979, 3.506, 7.946], [0.013, 8.634, 7.696], [2.806, 8.255, 5.967], [7.201, 0.944, 7.326]], "Mg": [[2.355, 10.724, 7.705], [7.753, 8.401, 0.613], [10.343, 10.746, 1.566], [1.451, 3.122, 7.517], [10.77, 5.254, 7.201], [2.239, 6.275, 0.566], [4.126, 8.634, 2.445], [3.091, 3.427, 1.142], [8.815, 5.304, 1.691], [3.026, 0.008, 0.429]], "O": [[1.242, 10.083, 1.01], [3.962, 8.794, 4.46], [3.934, 4.496, 6.368], [10.376, 1.684, 2.009], [6.593, 9.069, 10.07], [0.985, 8.068, 10.659], [6.276, 2.326, 3.553], [6.013, 8.044, 1.743], [0.139, 3.627, 6.066], [10.236, 9.457, 3.393], [10.758, 10.092, 8.692], [6.282, 4.332, 6.433], [4.851, 4.429, 8.895], [2.12, 4.917, 1.988], [7.955, 9.366, 4.262], [2.518, 0.643, 9.386], [9.785, 6.217, 5.824], [2.956, 2.971, 8.941], [4.546, 6.505, 2.658], [8.203, 2.13, 6.495], [0.839, 4.478, 3.944], [9.834, 3.751, 0.766], [9.585, 0.316, 10.456], [5.141, 3.761, 1.98], [3.674, 9.865, 6.411], [5.675, 1.764, 7.65], [9.241, 6.164, 3.377], [1.223, 2.219, 4.503], [7.884, 1.923, 10.703], [4.006, 1.98, 2.899], [8.472, 2.939, 4.283], [1.425, 8.04, 4.858], [8.615, 0.633, 4.697], [3.894, 10.607, 2.237], [10.133, 9.158, 6.22], [1.293, 10.799, 4.83], [4.162, 9.545, 10.459], [0.988, 2.82, 0.448], [3.555, 6.799, 6.503], [5.31, 5.347, 4.566], [1.881, 5.199, 7.278], [4.36, 0.295, 4.521], [8.988, 6.74, 0.376], [6.654, 3.95, 0.13], [3.638, 1.899, 0.071], [2.986, 5.442, 4.11], [3.157, 4.791, 10.498], [2.511, 8.055, 1.47], [0.498, 5.752, 10.618], [6.579, 5.745, 1.596], [10.841, 3.796, 8.703], [10.419, 7.124, 8.458], [9.422, 8.91, 10.256], [7.087, 10.47, 6.23], [1.744, 8.78, 7.439], [7.438, 3.388, 8.904], [1.658, 1.32, 6.686], [8.009, 0.433, 8.772], [7.57, 3.842, 2.32], [8.552, 9.682, 1.907]]}}, "structure_relaxed_by_dft": {"cubic_cell_side_angstrom": 10.852, "positions_angstrom": {"B": [[6.371, 4.306, 1.503], [8.464, 1.888, 5.184], [7.426, 3.036, 3.404], [4.025, 0.621, 3.215], [5.737, 6.767, 1.977], [3.639, 4.133, 9.406], [5.312, 9.204, 10.197], [5.173, 4.719, 5.735], [1.403, 1.149, 5.324], [4.245, 5.721, 3.734], [4.103, 9.971, 5.101], [7.868, 10.361, 5.089], [1.916, 4.951, 3.302], [9.888, 10.004, 9.688], [10.603, 2.637, 1.263], [1.536, 8.748, 0.809], [3.042, 1.826, 9.717], [8.779, 9.401, 3.142], [5.118, 2.716, 2.873], [0.69, 3.429, 4.851], [3.042, 5.443, 6.655], [7.258, 3.077, 10.23], [8.398, 0.931, 9.924], [9.505, 6.146, 4.565]], "Ge": [[0.143, 4.03, 10.318], [0.326, 9.311, 4.755], [10.269, 7.206, 10.238], [5.964, 3.513, 7.9], [0.001, 8.578, 7.614], [2.829, 8.189, 5.932], [7.156, 0.927, 7.298]], "Mg": [[2.364, 10.634, 7.696], [7.693, 8.357, 0.565], [10.267, 10.696, 1.548], [1.437, 3.057, 7.478], [10.712, 5.196, 7.162], [2.209, 6.275, 0.54], [4.093, 8.619, 2.437], [3.071, 3.436, 1.155], [8.767, 5.29, 1.695], [2.995, 0.041, 0.444]], "O": [[1.207, 10.055, 0.975], [3.977, 8.758, 4.452], [3.956, 4.43, 6.314], [10.301, 1.673, 2.06], [6.514, 8.939, 9.953], [0.978, 8.008, 10.604], [6.227, 2.348, 3.592], [5.959, 8.056, 1.707], [0.102, 3.553, 6.04], [10.198, 9.378, 3.316], [10.712, 10.04, 8.61], [6.31, 4.343, 6.393], [4.841, 4.449, 8.847], [2.069, 4.925, 1.975], [7.925, 9.297, 4.233], [2.5, 0.653, 9.356], [9.778, 6.202, 5.789], [2.948, 2.975, 8.886], [4.505, 6.511, 2.642], [8.193, 2.105, 6.498], [0.806, 4.476, 3.945], [9.767, 3.732, 0.783], [9.563, 0.328, 10.395], [5.084, 3.794, 2.023], [3.7, 9.8, 6.423], [5.631, 1.774, 7.591], [9.211, 6.194, 3.343], [1.267, 2.214, 4.467], [7.822, 1.897, 10.677], [3.951, 2.009, 2.92], [8.451, 2.914, 4.278], [1.446, 7.963, 4.808], [8.632, 0.604, 4.706], [3.827, 10.581, 2.257], [10.086, 9.126, 6.133], [1.336, 10.726, 4.743], [4.111, 9.49, 10.437], [0.983, 2.793, 0.487], [3.573, 6.73, 6.477], [5.306, 5.318, 4.509], [1.88, 5.122, 7.214], [4.347, 0.327, 4.536], [8.913, 6.691, 0.355], [6.574, 3.913, 0.155], [3.644, 1.926, 0.079], [2.97, 5.407, 4.094], [3.137, 4.793, 10.45], [2.483, 8.033, 1.483], [0.483, 5.709, 10.542], [6.539, 5.756, 1.571], [10.78, 3.728, 8.658], [10.356, 7.065, 8.382], [9.362, 8.864, 10.172], [7.044, 10.397, 6.198], [1.741, 8.701, 7.382], [7.41, 3.372, 8.88], [1.681, 1.27, 6.64], [7.929, 0.386, 8.759], [7.518, 3.862, 2.346], [8.48, 9.634, 1.867]]}}, "run_times": ["melt and quench on the learned potential PET-MAD-S 1.6 (with VASP's single points, to correct its pressure), 6 runs (99 to 101 atoms): 6,198 to 7,380 s each on 4 vCPUs (AMD EPYC).", "r²SCAN+rVV10 relaxation in VASP, 6 runs (99 to 101 atoms): 371 to 1,265 s each on 16 vCPUs (AMD EPYC, Intel Xeon).", "r²SCAN response to a field in VASP, 4 runs (99 to 101 atoms): 863 to 1,599 s each on 16 vCPUs (AMD EPYC, Intel Xeon).", "r²SCAN+rVV10 force constants in VASP, 4 runs (99 to 101 atoms): 866 to 1,182 s each on 16 vCPUs (AMD EPYC).", "r²SCAN+rVV10 elastic constants in VASP, 5 runs (99 to 101 atoms): 1,508 to 2,894 s each on 16 vCPUs (AMD EPYC, Intel Xeon).", "HSE06 levels in VASP, 4 runs (99 to 101 atoms): 130 to 218 s each on 16 vCPUs (AMD EPYC, Intel Xeon).", "r²SCAN optical spectrum in VASP, 4 runs (99 to 101 atoms): 595 to 674 s each on 16 vCPUs (AMD EPYC).", "r²SCAN response to a field in VASP (again, by damped steps, as the Born charges had missed their sum rule), 2 runs (99 to 101 atoms): 1,127 to 1,203 s each on 16 vCPUs (Intel Xeon).", "r²SCAN+rVV10 elastic constants in VASP, with no result: 2,852 s on 16 vCPUs (AMD EPYC)."]}